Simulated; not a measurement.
{"formula": "HgNO2", "space_group": "P2_1/c", "property": "band gap", "method": {"name": "HSE06, without phonons or spin–orbit coupling, but for the values that name the coupling", "program": "dft", "known_error": ""}, "notes": ["The change that spin–orbit coupling makes to the gap is from HSE06 made self-consistent with it.", "Coordinates of k are in the reciprocal axes of the conventional cell."], "values": {"band_gap_eV": 3.2, "gap_type": "indirect", "valence_top_at": "zone-boundary point k = (0.5, 0, 0)", "conduction_bottom_at": "Γ", "least_direct_gap_eV": 3.32, "least_direct_gap_at": "zone-boundary point k = (0.5, 0, 0)", "band_gap_with_spin_orbit_eV": 3.22, "least_direct_gap_with_spin_orbit_eV": 3.3}, "structure": {"cell": {"a": 4.144, "b": 10.736, "c": 6.094, "beta": 108.64}, "sites": [["Hg", "4e", 0.1505, 0.0844, 0.1447], ["N", "4e", 0.3143, 0.711, -0.0022], ["O", "4e", 0.2302, 0.6064, 0.0411], ["O", "4e", 0.3845, 0.2434, 0.3884]], "relaxed_in": "r²SCAN+rVV10", "starting_structure": "a calculated one from the Materials Project"}, "ground_state": {"method": "r²SCAN+rVV10", "program": "dft", "energy_above_hull_meV_per_atom": 147, "band_gap_eV": 2.2, "band_gap_with_spin_orbit_eV": 2.22, "magnetic_order": "none"}, "run_times": {"this_property": ["HSE06 single point with band energies (16 atoms, 40 k-points, bands at 4 k-points): 23 s on 16 vCPUs (Intel Xeon).", "HSE06 single point (16 atoms, 16 k-points): 11 s on 16 vCPUs (AMD EPYC).", "HSE06+SOC single point (16 atoms, 16 k-points): 54 s on 16 vCPUs (Intel Xeon).", "Together these used 23 vCPU-minutes."]}}